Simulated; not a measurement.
{"material": "amorphous Al₂Hf₂O₇ on AlGaAs₂", "family": "amorphous insulators on silicon, germanium and other cubic channels", "design": {"channel": "AlGaAs2", "host": "Hf", "guest": "Al", "share": 0.5, "nitrogen": 0}, "what": "band alignment of amorphous Al₂Hf₂O₇ and AlGaAs₂(001), as the mean of 10 stacks", "method": "A stack is periodic, with two abrupt interfaces on AlGaAs₂(001), and has no native oxide, interlayer, hydrogen or fixed charge. Both of the channel's faces end in Al and Ga. The insulator has just enough extra anions to take the electrons of the faces' cut bonds. The channel is an unstrained, ordered cell of eight atoms, and not a random alloy. The insulator was melted and quenched between the faces by the learned potential PET-MAD, with every mass set to 25 u, under restraints that keep the channel whole, its back bonds free of anions, the anions apart and the film unpolarised. Then r²SCAN relaxed it for up to about eight steps at one k-point, with the channel's inner planes held, and lined up the two sides by the potentials at their atoms. The insulator's edges are medians over 6 cells of the glass alone, which PET-MAD quenched and r²SCAN relaxed. They are from PBE0 with 1/ε∞ of exact exchange, in one snapshot of PET-MAD's zero-point and 300 K vibrations. The channel's edges are HSE06's at r²SCAN's lattice, with the valence edge raised as spin–orbit coupling raises r²SCAN's. The code is our DFT code, but for the channel's lattice and spin–orbit shift and the glass's ε∞, which are VASP's. The optical permittivity is from r²SCAN in VASP.", "check_against_measurements": {"summary": "This method failed its check, against internal photoemission from one group on 12 channels and photoemission from seven groups on silicon. Between channels, a change in the insulator's conduction edge over the channel's valence edge was 0.68 eV off (root mean square), where 0.5 was allowed and predicting no change gives 0.70. A change of insulator was 0.69 eV off for electrons, against 0.64, and 0.87 for holes, against 0.92. Without silica, both were about twice as far off as predicting no change. Against internal photoemission, the conduction edges of insulators other than silica lay 0.5 eV too low on silicon, on average, and 0.5 eV too high on germanium. Barriers for holes were 0.7 eV too high on average, and Al₂O₃'s and HfO₂'s on silicon 0.9 to 2.3 eV too high. Nine of the alloy channels weren't compared, SiGe among them. The channel's gap, which the barrier for electrons subtracts, is unchecked, as are the density, the permittivity and the bonds.", "properties": {}}, "caveats": ["The potential feels no long-range field, and it sets where the ions near the interface end up, and so the interface's dipole. Melting eight pairs again in r²SCAN moved their mean barriers by up to 0.7 eV, and the standard errors leave that out.", "A stack has a gap if r²SCAN gives it over 0.3 eV at its one k-point. The others are averaged in, and the mean is unsound if they are the majority.", "By our own rule, a cell is partly crystallised if its cations' strongest Bragg peak is over half a perfect crystal's. Glassy ones have 0.15 to 0.4 of it, and some lie between.", "The hybrid's gaps of these glasses can miss those of real films by about 2 eV either way. Silica's is 9.9 eV against a measured 8.9 (Afanas'ev and Stesmans, 2000)."], "percent_of_stacks_with_a_gap": 100.0, "channel_gap_ev": 1.736, "values": {"electron_barrier_ev": 1.579, "hole_barrier_ev": 3.327, "insulator_gap_ev": 6.642, "density_g_cm3": 6.537, "optical_permittivity": 3.517}, "standard_errors_of_sampling": {"electron_barrier_ev": 0.101, "hole_barrier_ev": 0.106, "insulator_gap_ev": 0.091, "density_g_cm3": 0.043, "optical_permittivity": 0.029}, "standard_deviation_between_stacks_ev": 0.289, "with_the_glass_edges_from": {"r2scan": {"electron_barrier_ev": 0.926, "hole_barrier_ev": 2.079}, "hse06": {"electron_barrier_ev": 1.234, "hole_barrier_ev": 2.846}, "dielectric_dependent_pbe0_at_rest": {"electron_barrier_ev": 1.684, "hole_barrier_ev": 3.457}}, "partly_crystallised_but_counted_with_the_rest": {"stacks": "0 of 10", "cells_of_the_glass": "0 of 6"}, "definitions": "The barrier for holes is the channel's valence edge less the insulator's, and that for electrons is the insulator's conduction edge less the channel's. By our own rule, the glass's valence edge passes over one filled level for every 20 anions, which in oxides usually puts it 0.2 to 0.7 eV under the highest, and with nitrogen can put it further. Its conduction edge passes over up to as many empty levels that are spread over fewer than ten atoms.", "run_times": ["r²SCAN and HSE06 on the channel's crystal in our DFT code (8 atoms): 41 s on 16 vCPUs (AMD EPYC).", "melt, quench and vibrations of the glass with PET-MAD, 6 runs (110 atoms): 1,183 to 3,055 s each on 4 vCPUs (AMD EPYC, Intel Xeon).", "r²SCAN relaxation of the glass in our DFT code, 6 runs (110 atoms): 103 to 421 s each on 16 vCPUs (AMD EPYC, Intel Xeon).", "levels of the glass in our DFT code, once with HSE06 and twice with dielectric-dependent PBE0, 6 runs (110 atoms): 289 to 497 s each on 16 vCPUs (AMD EPYC).", "melt and quench of the insulator on the channel with PET-MAD, 10 runs (243 atoms): 685 to 2,517 s each on 16 vCPUs (AMD EPYC, Intel Xeon).", "r²SCAN relaxation of the stack in our DFT code, 10 runs (243 atoms): 217 to 329 s each on 16 vCPUs (AMD EPYC)."]}